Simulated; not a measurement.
{"formula": "CaSc2Te4", "space_group": "P2/m", "property": "effective masses", "method": {"name": "r²SCAN+rVV10 without spin–orbit coupling or phonons, as the bare bands' conductivity masses, averaged over each edge's carriers at 300 K", "program": "The DFT code and BoltzTraP2 26.3.1", "known_error": "In our tests against HSE06 with spin–orbit coupling, r²SCAN's mean masses were 8% off for the electrons of 12 semiconductors and 13% off for the holes of nine, which were mostly too light."}, "notes": ["A carrier's mass is the harmonic mean over directions.", "The distance to the next band is the least at one k-point, among the states within 0.1 eV of the edge.", "Spin–orbit coupling on its heavy atoms can change the masses markedly.", "The remaining notes are on the crystal's structure and ground state.", "The ground state's two gaps alone don't show whether spin–orbit coupling has inverted the bands.", "With spin–orbit coupling a gap in r²SCAN+rVV10 is usually too narrow, unless the bands are inverted, so it needn't be nearer the real one than the gap without."], "caution": "The crystal's structure or ground state is in some doubt; see the notes after the results.", "values": {"electron_mass_mₑ": 0.46, "electron_masses_by_direction_mₑ": {"along b": 0.29, "along [101]": 0.36, "at 2° from [10−1]": 4.0}, "electron_density_of_states_mass_mₑ": 0.74, "effective_density_of_conduction_states_at_300_K_per_cm3": 1.6e+19, "conduction_bottom_at": "Γ", "distance_to_the_next_conduction_band_eV": 0.13, "hole_mass_mₑ": 0.34, "hole_masses_by_direction_mₑ": {"along a": 0.2, "along b": 0.35, "normal to the ab plane": 1.1}, "hole_density_of_states_mass_mₑ": 0.42, "effective_density_of_valence_states_at_300_K_per_cm3": 6.9e+18, "valence_top_at": "Γ", "distance_to_the_next_valence_band_eV": 0.0}, "structure": {"cell": {"a": 7.175, "b": 4.211, "c": 7.577, "beta": 107.71}, "sites": [["Ca", "1a", 0, 0, 0], ["Sc", "1f", 0, 0.5, 0.5], ["Sc", "1g", 0.5, 0, 0.5], ["Te", "2m", 0.2457, 0, 0.7289], ["Te", "2n", 0.2647, 0.5, 0.2661]], "relaxed_in": "r²SCAN+rVV10", "starting_structure": "a calculated one, made by putting other elements into a structure from the Materials Project or the Crystallography Open Database and relaxing it with the learned potential PET-OMat"}, "ground_state": {"method": "r²SCAN+rVV10", "program": "dft", "energy_above_hull_meV_per_atom": 19, "magnetic_order": "none"}, "notes_on_the_results": {"notes": ["The remaining notes are on the crystal's structure and ground state.", "In r²SCAN+rVV10, a gap as narrow as this crystal's is often half the real one, or less."]}, "run_times": {"this_property": ["r²SCAN+rVV10 single point with band energies, 5 runs (7 atoms, 96 k-points): from 8 s (bands at 75 k-points) to 19 s (bands at 286 k-points) on 16 vCPUs (AMD EPYC), summing to 71 s.", "BoltzTraP2, band interpolation and Boltzmann transport (7 atoms, 5 bands, 583 irreducible k-points): 4 s on 4 vCPUs (Intel Xeon).", "Together these used 19 vCPU-minutes."]}}